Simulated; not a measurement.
{"formula": "Sr2YF8", "space_group": "P-1", "property": "infrared spectrum", "method": {"name": "r²SCAN, from the harmonic vibrations at Γ and the Born charges, with those charges from Berry phases, and with the electronic permittivity in HSE06", "program": "dft", "known_error": "In our tests of r²SCAN on 200 measured infrared and Raman lines of 41 crystals, half of the frequencies were within 1.6% and nine in ten within 7%, soft ones worst, but no intensity was compared with a measurement; none of those tests was on a magnet."}, "notes": ["In our tests HSE06's electronic permittivity was 5% below the measured one in MnO, and 7 to 25% below PBEsol+U's in four oxides.", "By symmetry, the optical modes are 30Ag, seen in Raman spectra alone; and 33Au, seen in infrared spectra alone.", "Only a few kinds of bond are examined in naming a mode's motion, so it may also stretch others.", "The lines are at their harmonic, transverse frequencies, and a negative one is imaginary. Stability away from Γ wasn't calculated. Intensities are areas, averaged over directions and for a mole of the formula as it's written. A relative one has the largest as 100, and is null where symmetry forbids the line. Only the main shares of the kinetic energy are given.", "The remaining notes are on the crystal's structure and ground state.", "Where the moments lie on non-metals, the gap in r²SCAN can be far narrower than a hybrid functional's.", "r²SCAN can choose the wrong magnetic order, or give one to a crystal that really has none."], "caution": "The crystal's structure or ground state is in some doubt; see the notes after the results.", "structure": {"cell": {"a": 6.807, "b": 6.942, "c": 7.457, "alpha": 64.7, "beta": 82.29, "gamma": 71.5}, "sites": [["Sr", "2i", 0.0058, 0.6349, 0.6804], ["Sr", "2i", 0.4777, 0.7851, 0.3529], ["Y", "1a", 0, 0, 0], ["Y", "1e", 0.5, 0.5, 0], ["F", "2i", 0.0724, 0.9862, 0.2873], ["F", "2i", 0.1445, 0.6145, 0.0004], ["F", "2i", 0.1812, 0.2294, 0.814], ["F", "2i", 0.2234, 0.5234, 0.4263], ["F", "2i", 0.2986, 0.0649, 0.5147], ["F", "2i", 0.3633, 0.8211, 0.0409], ["F", "2i", 0.3734, 0.2035, 0.2293], ["F", "2i", 0.3848, 0.5773, 0.7049]], "relaxed_in": "r²SCAN", "starting_structure": "a calculated one from the Alexandria database"}, "values": {"infrared_active_lines": 33, "strongest_line_cm-1": 242, "its_intensity_km_per_mol": 291, "total_intensity_km_per_mol": 2682, "highest_polar_longitudinal_frequency_cm-1": 458, "lines": [{"frequency_cm-1": -31, "symmetry": "Au", "relative_intensity": 25, "raman_active": false, "kinetic_energy": "F 55%, Y 38%", "motion": "stretches Y–F"}, {"frequency_cm-1": 77, "symmetry": "Au", "relative_intensity": 7, "raman_active": false, "kinetic_energy": "F 41%, Sr 35%, Y 23%"}, {"frequency_cm-1": 85, "symmetry": "Ag", "relative_intensity": null, "raman_active": true, "kinetic_energy": "Sr 69%, F 31%"}, {"frequency_cm-1": 89, "symmetry": "Au", "relative_intensity": 3, "raman_active": false, "kinetic_energy": "Sr 64%, F 23%"}, {"frequency_cm-1": 104, "symmetry": "Au", "relative_intensity": 6, "raman_active": false, "kinetic_energy": "Sr 56%, F 27%, Y 17%"}, {"frequency_cm-1": 105, "symmetry": "Ag", "relative_intensity": null, "raman_active": true, "kinetic_energy": "F 67%, Sr 33%"}, {"frequency_cm-1": 110, "symmetry": "Au", "relative_intensity": 0, "raman_active": false, "kinetic_energy": "F 66%, Y 23%"}, {"frequency_cm-1": 115, "symmetry": "Ag", "relative_intensity": null, "raman_active": true, "kinetic_energy": "Sr 54%, F 46%"}, {"frequency_cm-1": 116, "symmetry": "Au", "relative_intensity": 27, "raman_active": false, "kinetic_energy": "F 47%, Y 33%, Sr 20%"}, {"frequency_cm-1": 119, "symmetry": "Ag", "relative_intensity": null, "raman_active": true, "kinetic_energy": "F 52%, Sr 48%"}, {"frequency_cm-1": 126, "symmetry": "Au", "relative_intensity": 30, "raman_active": false, "kinetic_energy": "Y 45%, F 36%, Sr 19%"}, {"frequency_cm-1": 130, "symmetry": "Ag", "relative_intensity": null, "raman_active": true, "kinetic_energy": "Sr 74%, F 26%"}, {"frequency_cm-1": 142, "symmetry": "Au", "relative_intensity": 31, "raman_active": false, "kinetic_energy": "F 72%, Y 19%"}, {"frequency_cm-1": 144, "symmetry": "Ag", "relative_intensity": null, "raman_active": true, "kinetic_energy": "Sr 50%, F 50%"}, {"frequency_cm-1": 150, "symmetry": "Au", "relative_intensity": 11, "raman_active": false, "kinetic_energy": "F 60%, Sr 23%, Y 17%"}, {"frequency_cm-1": 151, "symmetry": "Ag", "relative_intensity": null, "raman_active": true, "kinetic_energy": "Sr 66%, F 34%"}, {"frequency_cm-1": 158, "symmetry": "Au", "relative_intensity": 34, "raman_active": false, "kinetic_energy": "F 53%, Sr 31%, Y 16%"}, {"frequency_cm-1": 161, "symmetry": "Ag", "relative_intensity": null, "raman_active": true, "kinetic_energy": "F 65%, Sr 35%"}, {"frequency_cm-1": 164, "symmetry": "Au", "relative_intensity": 45, "raman_active": false, "kinetic_energy": "F 44%, Y 36%, Sr 20%"}, {"frequency_cm-1": 172, "symmetry": "Au", "relative_intensity": 52, "raman_active": false, "kinetic_energy": "F 61%, Sr 22%, Y 16%"}, {"frequency_cm-1": 176, "symmetry": "Ag", "relative_intensity": null, "raman_active": true, "kinetic_energy": "F 94%"}, {"frequency_cm-1": 185, "symmetry": "Au", "relative_intensity": 20, "raman_active": false, "kinetic_energy": "F 68%, Y 16%, Sr 16%"}, {"frequency_cm-1": 185, "symmetry": "Ag", "relative_intensity": null, "raman_active": true, "kinetic_energy": "F 80%, Sr 20%"}, {"frequency_cm-1": 188, "symmetry": "Ag", "relative_intensity": null, "raman_active": true, "kinetic_energy": "Sr 78%, F 22%"}, {"frequency_cm-1": 193, "symmetry": "Ag", "relative_intensity": null, "raman_active": true, "kinetic_energy": "F 90%"}, {"frequency_cm-1": 196, "symmetry": "Au", "relative_intensity": 23, "raman_active": false, "kinetic_energy": "F 49%, Sr 30%, Y 21%"}, {"frequency_cm-1": 201, "symmetry": "Ag", "relative_intensity": null, "raman_active": true, "kinetic_energy": "F 91%"}, {"frequency_cm-1": 203, "symmetry": "Au", "relative_intensity": 55, "raman_active": false, "kinetic_energy": "F 70%, Y 18%"}, {"frequency_cm-1": 216, "symmetry": "Au", "relative_intensity": 8, "raman_active": false, "kinetic_energy": "F 67%, Sr 20%"}, {"frequency_cm-1": 217, "symmetry": "Ag", "relative_intensity": null, "raman_active": true, "kinetic_energy": "F 93%"}, {"frequency_cm-1": 218, "symmetry": "Ag", "relative_intensity": null, "raman_active": true, "kinetic_energy": "F 92%"}, {"frequency_cm-1": 222, "symmetry": "Au", "relative_intensity": 68, "raman_active": false, "kinetic_energy": "F 73%, Sr 16%"}, {"frequency_cm-1": 229, "symmetry": "Au", "relative_intensity": 33, "raman_active": false, "kinetic_energy": "F 83%"}, {"frequency_cm-1": 230, "symmetry": "Ag", "relative_intensity": null, "raman_active": true, "kinetic_energy": "F 96%"}, {"frequency_cm-1": 233, "symmetry": "Au", "relative_intensity": 12, "raman_active": false, "kinetic_energy": "F 73%, Sr 18%"}, {"frequency_cm-1": 237, "symmetry": "Au", "relative_intensity": 66, "raman_active": false, "kinetic_energy": "F 69%, Y 21%"}, {"frequency_cm-1": 242, "symmetry": "Au", "relative_intensity": 100, "raman_active": false, "kinetic_energy": "F 74%, Y 18%"}, {"frequency_cm-1": 244, "symmetry": "Ag", "relative_intensity": null, "raman_active": true, "kinetic_energy": "F 97%"}, {"frequency_cm-1": 247, "symmetry": "Ag", "relative_intensity": null, "raman_active": true, "kinetic_energy": "F 97%"}, {"frequency_cm-1": 251, "symmetry": "Au", "relative_intensity": 28, "raman_active": false, "kinetic_energy": "F 88%"}, {"frequency_cm-1": 254, "symmetry": "Ag", "relative_intensity": null, "raman_active": true, "kinetic_energy": "F 98%"}, {"frequency_cm-1": 268, "symmetry": "Ag", "relative_intensity": null, "raman_active": true, "kinetic_energy": "F 97%"}, {"frequency_cm-1": 277, "symmetry": "Au", "relative_intensity": 14, "raman_active": false, "kinetic_energy": "F 85%"}, {"frequency_cm-1": 294, "symmetry": "Ag", "relative_intensity": null, "raman_active": true, "kinetic_energy": "F 97%", "motion": "stretches Y–F"}, {"frequency_cm-1": 295, "symmetry": "Au", "relative_intensity": 26, "raman_active": false, "kinetic_energy": "F 88%", "motion": "stretches Y–F"}, {"frequency_cm-1": 301, "symmetry": "Ag", "relative_intensity": null, "raman_active": true, "kinetic_energy": "F 95%"}, {"frequency_cm-1": 305, "symmetry": "Au", "relative_intensity": 3, "raman_active": false, "kinetic_energy": "F 89%"}, {"frequency_cm-1": 308, "symmetry": "Ag", "relative_intensity": null, "raman_active": true, "kinetic_energy": "F 96%"}, {"frequency_cm-1": 309, "symmetry": "Au", "relative_intensity": 3, "raman_active": false, "kinetic_energy": "F 98%"}, {"frequency_cm-1": 327, "symmetry": "Au", "relative_intensity": 18, "raman_active": false, "kinetic_energy": "F 83%", "motion": "stretches Y–F"}, {"frequency_cm-1": 332, "symmetry": "Au", "relative_intensity": 51, "raman_active": false, "kinetic_energy": "F 86%", "motion": "stretches Y–F"}, {"frequency_cm-1": 345, "symmetry": "Au", "relative_intensity": 23, "raman_active": false, "kinetic_energy": "F 95%"}, {"frequency_cm-1": 346, "symmetry": "Ag", "relative_intensity": null, "raman_active": true, "kinetic_energy": "F 98%"}, {"frequency_cm-1": 351, "symmetry": "Ag", "relative_intensity": null, "raman_active": true, "kinetic_energy": "F 100%", "motion": "stretches Y–F"}, {"frequency_cm-1": 361, "symmetry": "Ag", "relative_intensity": null, "raman_active": true, "kinetic_energy": "F 100%", "motion": "stretches Y–F"}, {"frequency_cm-1": 362, "symmetry": "Au", "relative_intensity": 8, "raman_active": false, "kinetic_energy": "F 92%", "motion": "stretches Y–F"}, {"frequency_cm-1": 374, "symmetry": "Au", "relative_intensity": 25, "raman_active": false, "kinetic_energy": "F 91%", "motion": "stretches Y–F"}, {"frequency_cm-1": 376, "symmetry": "Ag", "relative_intensity": null, "raman_active": true, "kinetic_energy": "F 99%", "motion": "stretches Y–F"}, {"frequency_cm-1": 383, "symmetry": "Ag", "relative_intensity": null, "raman_active": true, "kinetic_energy": "F 99%"}, {"frequency_cm-1": 385, "symmetry": "Au", "relative_intensity": 22, "raman_active": false, "kinetic_energy": "F 95%", "motion": "stretches Y–F"}, {"frequency_cm-1": 389, "symmetry": "Au", "relative_intensity": 44, "raman_active": false, "kinetic_energy": "F 87%", "motion": "stretches Y–F"}, {"frequency_cm-1": 437, "symmetry": "Ag", "relative_intensity": null, "raman_active": true, "kinetic_energy": "F 99%", "motion": "stretches Y–F"}, {"frequency_cm-1": 450, "symmetry": "Ag", "relative_intensity": null, "raman_active": true, "kinetic_energy": "F 100%", "motion": "stretches Y–F"}]}, "ground_state": {"method": "r²SCAN", "program": "dft", "energy_above_hull_meV_per_atom": 79, "magnetic_order": "antiferromagnetic", "kind_of_order_is_decided_in_this_method": false}, "notes_on_the_results": {"notes": ["The Born charges, as means over directions and each element's atoms, are 2.39 for Sr, 3.97 for Y and −1.09 for F. A line's dipole needn't follow from the mean Born charges, since their principal values run from 3.37 to 4.86 for Y and from −1.86 to 0.23 for F.", "The remaining notes are on the crystal's structure and ground state.", "The crystal's relaxation began in space group C2/m with 11 atoms in the primitive cell, and didn't keep that symmetry.", "Against the structure on which the magnetic orders were first compared, the lowest one's relaxation strains the crystal by up to 4.1% and shifts atoms by up to 0.37 Å."]}, "run_times": {"this_property": ["r²SCAN finite-difference Γ-point phonons with their ground state (44 atoms, 72 k-points, spin-polarised): 2.8 h on 16 vCPUs (Intel Xeon).", "r²SCAN single point with Berry-phase polarisation, 67 runs (44 atoms, 96 k-points, spin-polarised): 80 s to 4.3 min each on 16 vCPUs, summing to 2.8 h.", "HSE06 single point (44 atoms, 18 k-points, spin-polarised): 2.5 min on 16 vCPUs (Intel Xeon).", "HSE06 DFPT permittivity and Born charges with their ground state (44 atoms, 18 k-points, further k-points of its own for the field's response, spin-polarised): 25 min on 32 vCPUs (Intel Xeon).", "Together these used 103 vCPU-hours."]}}